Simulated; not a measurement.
{"formula": "Mn2V2O7", "space_group": "C2/m", "property": "refractive index and optical absorption", "method": {"name": "r²SCAN+U by independent particles, moved to HSE06's gap, without excitons, local fields, phonons or spin–orbit coupling", "program": "dft", "known_error": "We have no test on magnets, and in our tests on 54 other crystals with direct gaps over 1.2 eV, it missed the refractive index measured below the gap by 3% on average."}, "notes": ["In a magnet one shift for all transitions is crude, and those within an ion's own shell, which colour many such crystals, are missing.", "The onsets share the error of HSE06's gap. In our tests on 44 magnetic insulators of 3d metals, HSE06 missed the measured gap, mostly an edge of absorption, by 0.7 eV on average, and was usually too wide.", "Coordinates of k are in the reciprocal axes of the conventional cell.", "The remaining notes are on the crystal's structure and ground state.", "In our tests on oxides of divalent Mn or Ni, the gap in r²SCAN with a U was mostly too narrow, by up to 1.8 eV.", "r²SCAN+U can choose the wrong magnetic order, or give one to a crystal that really has none."], "structure": {"cell": {"a": 6.584, "b": 8.742, "c": 4.983, "beta": 102.82}, "sites": [["Mn", "4g", 0, 0.311, 0], ["V", "4i", 0.2394, 0, 0.4013], ["O", "2c", 0, 0, 0.5], ["O", "4i", 0.4134, 0, 0.7189], ["O", "8j", 0.2324, 0.1624, 0.21]], "relaxed_in": "r²SCAN+U (U = 1.7 eV on Mn and 1 eV on V)", "starting_structure": "a measured one from the Crystallography Open Database"}, "values": {"refractive_index_at_long_wavelengths": 2.33, "electronic_permittivity": 5.44, "refractive_index_at_589_nm": 2.76, "refractive_index_at_589_nm_by_polarisation": {"perpendicular to the bc plane": 2.49, "along b": 2.84, "along c": 2.92}, "birefringence_at_long_wavelengths": 0.168, "birefringence_at_589_nm": 0.429, "abbe_number": null, "onset_of_direct_absorption_at_1_per_μm_eV": 2.25, "onset_above_band_gap_eV": 0.07, "onset_of_direct_absorption_at_10_per_μm_eV": 2.32, "direct_absorption_at_589_nm_per_μm": 0, "efficiency_of_an_ideal_solar_cell_0.5_μm_thick_by_direct_absorption_percent": 17.2}, "measured": ["The measured optical gap is 1.72 eV, at an unstated temperature, by UV-vis spectroscopy, on a film, taken here to be of the form with space group C2/m (Ninova et al., arXiv:2006.12260, 2020).", "A measured optical gap includes the effect of vibrations, which usually narrow it, by as much as 1 eV in the widest gaps. The exciton's binding lowers it too, and only some calculations include that. It can lie above a calculated one where the gap is indirect or forbidden, or where it is read from a Tauc plot, which depends on the kind of transition that is assumed."], "ground_state": {"method": "r²SCAN+U", "program": "dft", "energy_above_hull_meV_per_atom": 0, "magnetic_order": "ferromagnetic"}, "notes_on_the_results": {"notes": ["Every transition is moved up by 0.88 eV, which makes the least direct gap 2.18 eV, as in HSE06. That is also its band gap.", "The transition across r²SCAN+U's least direct gap, at the zone-boundary point k = (0, 1, 0), is weak: its Kane energy 2|p|²/m is 0.08 eV, as a mean over polarisations. No transition at that point up to 3.0 eV higher has a mean Kane energy of 1 eV.", "The polarisations' onsets lie close together: their spread, from where one reaches 1 per μm to where all do, is 0.05 eV.", "Up to 9 eV, the mean ε₂, smoothed, has 5 peaks, of which the lowest in energy and the most prominent are 4.2 at 2.7 eV, 5.0 at 4.9 eV, 4.7 at 5.9 eV and 5.0 at 8.5 eV.", "The mean index rises by 0.1638 from 656 to 486 nm, for an Abbe number of 10.8, which doesn't count, since the crystal absorbs at or near those wavelengths.", "Sunlight (AM1.5G) offers 11.0 mA/cm² above the band gap of 2.18 eV, of which a film 500 nm thick on a mirror, with no reflection at its front, absorbs 10.0. With only the radiative loss of a perfect absorber with that gap, a film's efficiency would be 17.2%."]}, "run_times": {"this_property": ["HSE06 single point with band energies (11 atoms, 75 k-points, bands at 7 k-points, spin-polarised): 95 s on 16 vCPUs (AMD EPYC).", "r²SCAN+U single point with independent-particle optics, 2 runs (11 atoms, 288 k-points, spin-polarised): 17 s (1 k-point for the optics, 35 empty bands) and 5.5 min (52 empty bands) on 16 vCPUs.", "Together these used 2.0 vCPU-hours."]}}